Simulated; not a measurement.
{"formula": "SrTh(BO3)2", "space_group": "R-3", "property": "orbital make-up of the electronic states", "method": {"name": "r²SCAN, with Löwdin's projections of the states", "program": "our DFT code", "known_error": "In our tests on 61 crystals, our DFT code and VASP agreed within 0.05 eV on a centre and 1 point on a share nine times in ten, but another choice of orbitals often changes a share by 10 to 60% of itself, and typically moves a centre by 0.1 eV, or by 0.3 for an early metal's d and 0.7 for a metal's p."}, "notes": ["Our DFT code projects the states on free atoms' orbitals, made orthogonal by Löwdin's method, and our own script averages over energy, so counts and shares are approximate.", "A shell's centre is the mean energy of the middle 80% of its filled states, over all its element's atoms, and its marks are the means around their 10% and 90% points. Its count includes its share of the bonds, so a formally empty shell has one too.", "What a shell has below the lowest energy that is counted, as in the 2s bands of N, O and F, is left out, so its count can be short.", "Energies are from the valence-band top, and states are counted down to −12 eV. A shell may have gaps between its marks, so its centre is a mean and needn't be a level. Weight in a distant band can pull a mark far out, and the centre too.", "The shares of the highest filled and the lowest empty state are means over any states that are degenerate with them. Those within 0.3 eV can differ, since a flatter band nearby can outweigh that state.", "In reality the 5f states of Th are much changed by spin–orbit coupling and by correlation, which are left out, so their figures are only a rough guide.", "The rest of the states lies in shells that aren't named, such as most elements' outer s, or in no orbital, as between the atoms. At the lowest empty state it is so large that the named shells are a poor description. Most metals' empty p shells aren't projected on, so their neighbours' counts and shares take in part of that weight.", "The empty d shell of Sr is projected on for the shares, and not for the counts.", "The d shells of Sr and Th are wide enough to take in part of the neighbours' states, so their weight in the filled states can be too high.", "The f shell of Th is empty in the free atom, so its count is mixed in from other states, and its weight in the filled states depends much on the projection.", "r²SCAN puts the empty f levels of Th too low, so their share of the lowest empty states can be too high.", "These states are calculated without spin–orbit coupling, which would split Th 5f and Th 6d.", "The remaining notes are on the crystal's structure and ground state.", "The gap in r²SCAN is typically 20 to 30% too narrow, by our tests."], "values": {"filled_shells": {"Th 6d": {"electrons_per_atom": 1.3, "centre_eV": -3.27, "lower_mark_eV": -5.7, "upper_mark_eV": -1.2}, "Th 5f": {"electrons_per_atom": 0.6, "centre_eV": -1.91, "lower_mark_eV": -4.5, "upper_mark_eV": -0.3}, "B 2p": {"electrons_per_atom": 1.0, "centre_eV": -4.02, "lower_mark_eV": -4.8, "upper_mark_eV": -3.1}, "O 2p": {"electrons_per_atom": 4.9, "centre_eV": -2.41, "lower_mark_eV": -5.1, "upper_mark_eV": -0.5}}, "shares_within_0.3_eV_of_the_valence_band_top_percent": {"O 2p": 91, "Th 5f": 3, "Sr 4d": 1, "Th 6d": 1, "the rest": 3}, "shares_within_0.3_eV_of_the_conduction_band_bottom_percent": {"Th 5f": 69, "B 2p": 12, "O 2p": 3, "Th 6d": 2, "Sr 4d": 2, "the rest": 12}, "shares_of_the_highest_filled_state_percent": {"O 2p": 92, "Th 5f": 3, "the rest": 4}, "shares_of_the_lowest_empty_state_percent": {"Th 6d": 3, "Sr 4d": 1, "O 2p": 1, "the rest": 96}}, "structure": {"cell": {"a": 5.177, "c": 17.907}, "sites": [["Sr", "3a", 0, 0, 0], ["Th", "3b", 0, 0, 0.5], ["B", "6c", 0, 0, 0.246], ["O", "18f", 0.0224, 0.2768, 0.2457]], "relaxed_in": "r²SCAN", "starting_structure": "a calculated one from the Alexandria database"}, "ground_state": {"method": "r²SCAN", "program": "our DFT code", "energy_above_hull_meV_per_atom": 56, "magnetic_order": "none"}, "run_times": {"this_property": ["Our DFT code, r²SCAN single point with density of states, 2 runs (10 atoms, 6×6×6 k-mesh, 13×13×13 k-mesh for the density of states): 18 to 20 s each on 16 vCPUs (Intel Xeon).", "Of these, the runs added for the analysis of the shells (methods run: r²SCAN) used 5.3 vCPU-minutes.", "Of these, the runs added for the analysis of the band edges (methods run: r²SCAN) used 4.8 vCPU-minutes.", "A calculation may also rest on runs that weren't added for it."]}}